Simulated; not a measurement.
{"material": "amorphous SiO₂/largely crystalline HfO₂ with an oxide layer of 75% Nb and 25% Dy", "family": "dipole layers between amorphous silica and largely crystalline hafnia", "design": {"dopant": "Dy", "codopant": "Nb", "share": 75}, "added_cations_1e14_per_cm2": {"Dy": 1.81, "Nb": 5.44}, "method": "Learned potentials made this structure. NEP89 quenched the two films, and PET-MAD relaxed them, and then, with every mass set to 25 u, melted the middle of the stack at 5000 K, held it at 3200 K for 4.5 ps, cooled it to 1400 K in 9 ps and then to 100 K, and relaxed it. r²SCAN in our DFT code at 500 eV (PAW, Γ point, dipole correction) then relaxed it for up to 12 steps, towards 0.12 eV/Å. Atoms tagged 0 stayed where the potentials put them, and those tagged 2 moved as one body. The undoped stacks' and crystalline oxides' values were calculated beforehand in our DFT code, with the same PAW files. A threshold shift is the vacuum step of a blank, which is the same stack with a layer of HfO₂, less this stack's. The learned potential is poor for open 4f shells, so it melted Y in place of Dy, and only the DFT relaxation tells the two apart. There Dy is trivalent, with its 4f electrons held in the core, so their levels are left out of the gap.", "check_against_measurements": "This method missed its check: for six elements, differences between mean shifts were 0.32 V off, where 0.25 was allowed and predicting no change gives 0.44. That supports a large change's direction, and not its size. The other quantities are unchecked. Measured with Dy alone, in other stacks: about −0.25 V from a 1 nm cap, of which an unknown share reached the interface (Van Elshocht et al., Journal of Vacuum Science and Technology B 27, 209, 2009). No measured shift was compared for Nb.", "limits": "There is no silicon channel, gate metal or fixed charge, and the layer was put at the interface by hand. The potentials have no explicit long-range electrostatics. PET-MAD's energies favour large dipoles more than r²SCAN's do, so it probably exaggerates differences between layers. The slab's free faces can set its gap. The melt's height is fixed by an assumed volume for each oxide, which the added thickness mostly repeats.", "note": "This is one small glass. Its step scatters from glass to glass by 0.6 to 1.2 V, depending on the layer, so only the mean of many is a prediction. A state's shares are as our DFT code divides it among the atoms, and another division would give other shares.", "caution": "Some of these results are doubtful; see the notes after them.", "zero_of_the_shifts": "The blank only adds HfO₂ to HfO₂, which should shift nothing, yet its vacuum step lies 0.26 ± 0.05 V from that of the stack with no layer, for an unknown cause. So the zero of these shifts is unsure by about that much, and those from the blank were mostly more negative than the measured ones. This layer's mean shift is negative from the blank and positive from the stack with no layer, so the calculation doesn't show which way it moves a threshold.", "threshold_shift_of_all_cells_V": {"mean": -0.151, "standard_error": 0.07, "cells": 128, "mean_from_the_stack_with_no_layer": 0.113}, "r2SCAN": {"vacuum_step_hafnia_less_silica_eV": -1.613, "slab_gap_eV": 3.165, "highest_filled_state_shares": {"O": 0.94, "Si": 0.04, "Hf": 0.0, "Dy": 0.02, "Nb": 0.0}, "lowest_empty_state_shares": {"O": 0.31, "Si": 0.0, "Hf": 0.03, "Dy": 0.01, "Nb": 0.65}, "threshold_shift_V": -0.014, "largest_force_left_eV_per_angstrom": 0.095, "dopants": {"Dy": {"effective_coordination_number": 5.19, "oxygen_bond_angstrom": 2.23, "share_of_its_oxygens_on_Si": 0.42, "share_of_its_oxygens_on_Hf": 0.25}, "Nb": {"effective_coordination_number": 4.72, "oxygen_bond_angstrom": 1.924, "share_of_its_oxygens_on_Si": 0.22, "share_of_its_oxygens_on_Hf": 0.39}}, "Si_O_Si_bridges": 44, "oxygens_on_one_Si": 8, "O_O_bonds": 0}, "structure_from_the_learned_potentials": {"cell_angstrom": [10.5, 10.5, 30.0], "elements": "O O O Si O Si Si Si O O O O O O Si O Si Si O O O O O O Si O Si O O Si Si Si O Si O O O Si Si O O O O O O O O Si O O O Si O Si O O O O O O Si O Si O Si O Si O Si O Si O O O O O O O Hf O O O O O O Hf Hf Hf O Hf O Hf O O Hf O O O O O O O O O O Hf O O Hf O O O O Hf O Hf Hf O O O O Hf O Hf O O Hf O O O Hf Hf O O Hf Hf Hf Hf O Hf Hf O O Hf O O O O O O Dy O O O O Nb O Nb O Dy O O Nb O Nb Nb O O Nb O", "tags": "10100011111111100111100011000101010111110011101110101110000000100111000011211211212212221111122212121121122211221111222221211221111121222221222111111111111111111111111111", "positions_angstrom": [[6.807, 7.48, 11.373], [4.009, 0.845, 5.997], [1.597, 9.765, 12.11], [4.506, 9.771, 6.112], [3.148, 3.468, 6.465], [2.521, 4.906, 7.061], [3.386, 4.975, 10.039], [8.912, 1.869, 10.065], [8.043, 0.643, 10.677], [9.705, 5.537, 10.624], [9.763, 2.066, 13.397], [1.739, 1.889, 12.534], [1.95, 5.43, 10.628], [2.844, 7.721, 12.84], [6.468, 0.454, 10.988], [4.399, 2.02, 8.357], [7.486, 9.611, 6.304], [4.213, 2.0, 9.998], [7.516, 0.166, 14.874], [3.306, 0.823, 10.717], [8.683, 6.527, 12.867], [7.993, 0.663, 6.162], [10.472, 0.589, 6.547], [8.596, 8.468, 5.889], [8.36, 7.736, 11.863], [7.131, 5.432, 9.836], [9.773, 7.464, 6.445], [3.448, 8.718, 5.401], [9.188, 4.302, 8.575], [2.58, 0.582, 12.166], [3.411, 1.947, 7.06], [8.522, 4.662, 9.966], [0.634, 7.739, 5.556], [0.285, 2.54, 12.274], [2.069, 1.305, 7.718], [2.693, 9.275, 15.303], [0.62, 6.969, 12.205], [5.698, 7.389, 15.581], [0.567, 5.499, 11.492], [8.178, 3.226, 10.603], [2.666, 6.396, 6.353], [0.243, 10.16, 8.942], [9.262, 8.322, 10.563], [3.582, 3.419, 10.419], [0.494, 4.166, 12.394], [9.349, 5.873, 6.372], [5.83, 9.831, 10.027], [1.659, 8.157, 11.772], [1.381, 8.15, 10.143], [8.902, 1.745, 8.441], [5.678, 1.828, 10.668], [9.834, 4.478, 7.086], [4.631, 5.802, 10.712], [7.009, 9.675, 13.694], [10.375, 2.01, 10.763], [1.863, 9.152, 7.241], [10.144, 7.732, 8.022], [6.03, 9.548, 5.531], [9.42, 3.087, 6.281], [0.948, 4.583, 7.235], [9.185, 1.55, 6.84], [3.348, 5.159, 8.418], [6.04, 6.515, 10.309], [7.209, 9.273, 7.866], [2.166, 7.961, 6.127], [6.256, 10.492, 12.528], [10.454, 8.579, 9.422], [8.316, 8.963, 13.015], [1.078, 0.036, 7.603], [4.611, 9.432, 7.71], [5.838, 8.989, 8.664], [5.655, 7.423, 9.053], [0.576, 0.885, 20.917], [2.995, 2.833, 18.58], [1.656, 4.382, 24.546], [1.314, 4.204, 16.73], [0.567, 7.834, 20.856], [4.095, 0.873, 24.596], [9.806, 0.747, 18.77], [8.218, 0.897, 17.29], [1.691, 2.636, 22.59], [5.549, 2.495, 19.086], [1.655, 0.882, 24.543], [6.908, 7.877, 24.547], [0.569, 9.685, 18.984], [5.533, 4.376, 23.073], [0.284, 4.379, 23.071], [8.201, 6.126, 24.171], [0.53, 4.365, 20.945], [7.004, 2.607, 20.479], [3.487, 9.474, 19.015], [2.049, 6.057, 20.478], [3.088, 4.282, 20.655], [4.098, 4.375, 24.597], [5.532, 0.875, 23.074], [9.346, 0.878, 24.599], [2.939, 0.723, 17.279], [1.693, 9.627, 22.589], [8.498, 9.47, 18.796], [9.348, 4.377, 24.597], [5.946, 6.126, 19.051], [3.078, 0.968, 20.473], [9.664, 2.63, 22.781], [0.344, 2.643, 18.967], [0.704, 5.906, 18.873], [8.199, 9.625, 24.172], [9.669, 9.63, 22.783], [4.416, 2.625, 22.784], [7.167, 9.714, 20.442], [5.787, 4.383, 20.902], [6.943, 6.128, 22.588], [9.667, 6.128, 22.778], [3.083, 7.787, 20.703], [4.642, 4.424, 19.152], [8.318, 7.968, 20.779], [9.69, 4.428, 19.329], [8.198, 2.627, 24.174], [4.418, 9.624, 22.781], [6.944, 9.622, 22.59], [6.907, 4.379, 24.544], [1.657, 7.876, 24.54], [4.278, 0.871, 18.871], [1.694, 6.124, 22.585], [9.781, 7.926, 19.246], [7.508, 3.352, 15.446], [4.418, 6.125, 22.781], [0.282, 0.881, 23.074], [6.003, 10.048, 18.702], [5.896, 0.832, 20.997], [5.791, 8.057, 20.757], [1.984, 9.594, 20.464], [1.809, 2.622, 20.483], [9.349, 7.875, 24.593], [8.363, 1.124, 20.169], [0.284, 7.876, 23.069], [5.536, 7.874, 23.074], [2.948, 6.124, 24.169], [2.948, 2.627, 24.172], [4.098, 7.874, 24.597], [7.263, 6.185, 20.524], [2.949, 9.624, 24.171], [6.941, 2.626, 22.591], [6.904, 0.876, 24.544], [4.568, 7.762, 19.085], [0.815, 6.764, 14.853], [8.009, 8.613, 16.314], [10.292, 7.698, 17.243], [6.091, 8.532, 14.433], [2.714, 2.203, 15.356], [3.616, 0.434, 13.451], [8.931, 7.043, 14.911], [8.136, 3.589, 18.255], [5.285, 0.385, 16.164], [5.39, 8.104, 17.013], [6.891, 6.269, 15.657], [3.609, 0.482, 15.387], [2.459, 6.895, 16.677], [1.794, 2.444, 17.013], [8.314, 4.302, 20.764], [8.951, 1.772, 15.277], [0.21, 1.417, 16.787], [8.682, 6.189, 19.035], [0.744, 6.161, 16.814], [9.361, 5.376, 16.349], [2.645, 7.495, 14.788], [7.323, 4.554, 16.753], [5.564, 4.353, 17.241], [4.358, 6.708, 14.931], [7.048, 9.975, 16.938], [3.446, 6.084, 18.914]]}, "structure_after_r2SCAN": {"cell_angstrom": [10.5, 10.5, 30.0], "elements": "O O O Si O Si Si Si O O O O O O Si O Si Si O O O O O O Si O Si O O Si Si Si O Si O O O Si Si O O O O O O O O Si O O O Si O Si O O O O O O Si O Si O Si O Si O Si O Si O O O O O O O Hf O O O O O O Hf Hf Hf O Hf O Hf O O Hf O O O O O O O O O O Hf O O Hf O O O O Hf O Hf Hf O O O O Hf O Hf O O Hf O O O Hf Hf O O Hf Hf Hf Hf O Hf Hf O O Hf O O O O O O Dy O O O O Nb O Nb O Dy O O Nb O Nb Nb O O Nb O", "tags": "10100011111111100111100011000101010111110011101110101110000000100111000011211211212212221111122212121121122211221111222221211221111121222221222111111111111111111111111111", "positions_angstrom": [[6.819, 7.538, 11.363], [4.009, 0.845, 5.997], [1.637, 9.78, 12.04], [4.506, 9.771, 6.112], [3.148, 3.468, 6.465], [2.521, 4.906, 7.061], [3.433, 4.98, 10.034], [8.974, 1.911, 10.049], [8.115, 0.68, 10.654], [9.792, 5.555, 10.572], [9.86, 2.031, 13.24], [1.84, 1.91, 12.447], [2.021, 5.471, 10.629], [2.983, 7.733, 12.618], [6.534, 0.506, 10.926], [4.399, 2.02, 8.357], [7.486, 9.611, 6.304], [4.247, 2.018, 9.978], [7.71, 0.31, 14.742], [3.353, 0.807, 10.626], [8.74, 6.54, 12.769], [7.993, 0.663, 6.162], [10.472, 0.589, 6.547], [8.596, 8.468, 5.889], [8.39, 7.762, 11.803], [7.195, 5.482, 9.865], [9.773, 7.464, 6.445], [3.448, 8.718, 5.401], [9.188, 4.302, 8.575], [2.642, 0.579, 12.074], [3.411, 1.947, 7.06], [8.574, 4.69, 9.977], [0.634, 7.739, 5.556], [0.393, 2.564, 12.164], [2.069, 1.305, 7.718], [2.92, 9.269, 15.145], [0.672, 7.022, 12.138], [5.853, 7.464, 15.38], [0.629, 5.534, 11.462], [8.251, 3.259, 10.637], [2.666, 6.396, 6.353], [0.243, 10.16, 8.942], [9.284, 8.33, 10.514], [3.608, 3.425, 10.42], [0.567, 4.189, 12.354], [9.349, 5.873, 6.372], [5.869, 9.861, 10.009], [1.726, 8.181, 11.665], [1.424, 8.155, 10.052], [8.902, 1.745, 8.441], [5.728, 1.87, 10.617], [9.834, 4.478, 7.086], [4.686, 5.787, 10.708], [7.163, 9.792, 13.603], [10.48, 2.076, 10.645], [1.863, 9.152, 7.241], [10.144, 7.732, 8.022], [6.03, 9.548, 5.531], [9.42, 3.087, 6.281], [0.948, 4.583, 7.235], [9.185, 1.55, 6.84], [3.348, 5.159, 8.418], [6.072, 6.538, 10.318], [7.209, 9.273, 7.866], [2.166, 7.961, 6.127], [6.358, 10.586, 12.476], [10.472, 8.584, 9.392], [8.422, 8.993, 12.95], [1.078, 0.036, 7.603], [4.611, 9.432, 7.71], [5.838, 8.989, 8.664], [5.655, 7.423, 9.053], [0.718, 0.915, 20.544], [3.188, 2.88, 18.269], [1.833, 4.411, 24.217], [1.453, 4.198, 16.392], [0.761, 7.842, 20.533], [4.272, 0.902, 24.267], [10.073, 0.769, 18.581], [8.427, 1.026, 17.126], [1.868, 2.664, 22.26], [5.742, 2.52, 18.763], [1.832, 0.911, 24.214], [7.085, 7.906, 24.218], [0.818, 9.675, 18.664], [5.71, 4.405, 22.744], [0.462, 4.408, 22.742], [8.378, 6.154, 23.842], [0.704, 4.41, 20.618], [7.189, 2.637, 20.158], [3.735, 9.491, 18.743], [2.219, 6.083, 20.168], [3.27, 4.302, 20.367], [4.275, 4.404, 24.268], [5.709, 0.903, 22.745], [9.523, 0.907, 24.27], [3.05, 0.706, 17.045], [1.87, 9.656, 22.26], [8.744, 9.538, 18.52], [9.526, 4.406, 24.267], [6.158, 6.111, 18.714], [3.241, 1.002, 20.137], [9.841, 2.659, 22.452], [0.549, 2.701, 18.651], [0.898, 5.925, 18.552], [8.376, 9.654, 23.843], [9.846, 9.659, 22.454], [4.593, 2.654, 22.454], [7.389, 9.754, 20.153], [5.967, 4.404, 20.581], [7.12, 6.156, 22.258], [9.844, 6.156, 22.448], [3.271, 7.804, 20.41], [4.811, 4.43, 18.843], [8.522, 7.995, 20.454], [9.859, 4.463, 18.984], [8.375, 2.656, 23.844], [4.595, 9.653, 22.452], [7.121, 9.65, 22.261], [7.084, 4.408, 24.214], [1.834, 7.905, 24.211], [4.496, 0.878, 18.563], [1.871, 6.153, 22.255], [9.986, 7.951, 18.914], [7.591, 3.474, 15.141], [4.595, 6.154, 22.451], [0.459, 0.91, 22.744], [6.236, 10.069, 18.45], [6.054, 0.861, 20.67], [6.002, 8.047, 20.454], [2.211, 9.598, 20.145], [2.01, 2.677, 20.163], [9.526, 7.904, 24.264], [8.544, 1.144, 19.919], [0.462, 7.905, 22.739], [5.713, 7.903, 22.744], [3.126, 6.153, 23.84], [3.125, 2.655, 23.843], [4.275, 7.903, 24.268], [7.454, 6.217, 20.202], [3.126, 9.652, 23.842], [7.118, 2.654, 22.261], [7.082, 0.905, 24.214], [4.767, 7.75, 18.797], [1.016, 6.809, 14.609], [8.178, 8.688, 16.118], [10.467, 7.699, 16.913], [6.182, 8.717, 14.348], [2.955, 2.224, 15.121], [3.738, 0.422, 13.295], [9.135, 7.144, 14.777], [8.28, 3.64, 17.93], [5.47, 0.499, 16.079], [5.485, 8.088, 16.822], [7.078, 6.382, 15.45], [3.816, 0.499, 15.214], [2.688, 6.816, 16.404], [1.973, 2.459, 16.739], [8.502, 4.324, 20.434], [9.116, 1.957, 15.152], [0.412, 1.403, 16.537], [8.874, 6.226, 18.722], [0.94, 6.139, 16.503], [9.551, 5.368, 16.087], [2.862, 7.516, 14.569], [7.408, 4.632, 16.477], [5.646, 4.377, 16.907], [4.584, 6.745, 14.643], [7.3, 10.103, 16.746], [3.63, 6.091, 18.636]]}, "notes_on_the_results": {"known_limit": "Where our DFT code holds a lanthanide's 4f shell in the core, it uses pslibrary's PAW files with an added f projector. That projector was set by agreement with VASP, so a repeat in VASP isn't wholly independent. "}, "run_times": ["melt and quench of 2 cells with the learned potential PET-MAD, 64 runs (170 atoms): 2,602 to 6,623 s each on 4 vCPUs (AMD EPYC, Intel Xeon).", "r²SCAN relaxation in our DFT code, 128 runs (170 atoms): 112 to 731 s each on 16 vCPUs (AMD EPYC, Intel Xeon).", "HSE06 single point in our DFT code, 4 runs (170 atoms): 587 to 910 s each on 16 vCPUs (AMD EPYC, Intel Xeon)."]}